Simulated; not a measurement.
{"formula": "YRu2IrC", "space_group": "P4/mmm", "property": "band gap", "method": {"name": "HSE06, without phonons or spin–orbit coupling", "program": "dft", "known_error": "In our tests HSE06 closed several narrow gaps, of up to 0.3 eV, and an optical one of 0.75 eV. A zero can also be false where the real crystal has a lower symmetry."}, "values": {"band_gap_eV": 0.0, "band_gap_with_spin_orbit_eV": null}, "structure": {"cell": {"a": 4.171, "c": 4.097}, "sites": [["Y", "1a", 0, 0, 0], ["Ru", "2e", 0, 0.5, 0.5], ["Ir", "1c", 0.5, 0.5, 0], ["C", "1d", 0.5, 0.5, 0.5]], "relaxed_in": "r²SCAN", "starting_structure": "a calculated one from the Alexandria database"}, "ground_state": {"method": "r²SCAN", "program": "dft", "energy_above_hull_meV_per_atom": 92, "band_gap_eV": 0.0, "band_gap_with_spin_orbit_eV": 0.0, "magnetic_order": "none"}, "notes_on_the_results": {"notes": ["HSE06 with spin–orbit coupling wasn't run, since so plain a metal would have no gap with it either."]}, "run_times": {"this_property": ["HSE06 single point with band energies (5 atoms, 250 k-points, bands at 7 k-points): 17 s on 16 vCPUs (AMD EPYC)."]}}